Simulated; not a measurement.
{"subject": "Segregation of Ti in place of Ni to the (111) twin boundary of NiSi (MnP type)", "series": ["Guests in place of Ni at the (111) twin boundary of NiSi (MnP type), in which the guest changes", "Ti in place of Ni at the grain boundaries of NiSi (MnP type), in which the boundary changes"], "method": "Plane-wave PAW r²SCAN, at a cutoff of 480 eV, with no spin–orbit coupling, zero-point energy or entropy. The periodic cell has 240 sites and one guest for every 1.14 nm² of the boundary, 10.1 Å from its images. Its size is fixed, and its second boundary, whose atoms are held, is 12.7 Å away. The learned potential PET-MAD proposed forms at the boundary from 43 starts. r²SCAN relaxed 6 of those forms, mostly the likeliest to be lowest. The perfect crystal, in a cell of 96 sites, was searched likewise. Throughout, the perfect crystal included, the guest replaces one Ni atom. It may prefer another sort of site, which isn't compared here. A guest beside a vacancy wasn't tried, and a large one may lie lower there. Relaxations ran to 0.015 eV/Å, looser than the program's default, on 4 k-points with a Gaussian smearing of 0.25 eV. Each energy is a single point on 21 k-points, at a smearing of 0.15 eV, with a search for lower electronic states, extrapolated to no smearing. In those the program solves a few k-points and interpolates to the rest, which isn't its default, and the search's trials take a coarser mesh. The other cells' meshes are about as dense. The other methods are such single points on r²SCAN's lowest structures, scaled to their own volume of NiSi: PBEsol (360 eV, lengths × 0.9978) and RPBE (360 eV, lengths × 1.0162). Neighbours are an element's atoms up to 1.25 times as far as its nearest. A Bader charge is left out where the program warned that the basins are ill-defined. A segregation energy is a form's energy less that of the guest's lowest form in the perfect crystal, so a negative one means that the boundary binds it. Whether the guest would dissolve or precipitate isn't tested.", "known_errors": "In our tests on 6 cases in conducting compounds, twice the area moved the lowest segregation energy by 0.03 eV on average (3% of the mean size, and at most 0.05 eV), and the change in the work of separation by 0.02 eV on average (2% of the mean size, and at most 0.03 eV). Harder searches on other potentials found a form over 0.05 eV lower, in the bulk or at the boundary, in 1 of 20 random cases, and on the faces in 1 of 20. The wider cells were of NiAl, RuAl and TiN, the searches were in those, ZrN and TaN, and neither had a silicide or an antisite.", "lab_check": "Too few measurements could be compared to pass or fail our segregation energies in conducting compounds. Against the only one, a loosely measured free energy in NiAl, r²SCAN bound the guest too strongly, by 438% of the measured size.", "clean_boundary": {"method": "r²SCAN", "crystal": "MnP type", "disorientation_deg": 83.43, "energy_J_m2": 0.748, "excess_volume_A": 0.21, "work_of_separation_J_m2": 3.09, "roomiest_hole_radius_A": 2.15, "roomiest_hole_radius_in_the_bulk_A": 1.93, "repeat_in_coincidence_cells": 1, "found_by": "A search of 1,863 trials on interatomic potentials, ranked by the learned PET-MAD, varied the grains' slide, the boundary's number of atoms and its repeat, at the crystal's composition. r²SCAN relaxed the lowest candidates, and this is the lowest of those that ended soundly, or the simplest that ties with it."}, "in_the_perfect_crystal": [{"form": "in place of Ni", "r²SCAN": {"site_without_the_guest": {"neighbours": "6 Si at a mean 2.34 Å and 4 Ni at a mean 2.67 Å", "Voronoi_volume_A3": 11.5}, "guest_to_neighbours_A": {"Si": [2.41, 2.48, 2.48, 2.49, 2.49, 2.53], "Ni": [2.56, 2.64, 2.64, 2.83]}, "guest_Voronoi_volume_A3": 13.0, "largest_move_of_the_host_A": 0.22, "guest_Bader_charge_e": 1.25, "guest_Hirshfeld_moment_muB": 0.0}, "PBEsol": {"guest_Hirshfeld_moment_muB": 0.0}, "RPBE": {"guest_Hirshfeld_moment_muB": 0.0}}], "at_the_boundary": [{"form": "in place of Ni, on the plane (the roomiest site)", "such_places_per_nm2": 2.63, "r²SCAN": {"site_without_the_guest": {"neighbours": "6 Si at a mean 2.43 Å and 5 Ni at a mean 2.81 Å", "Voronoi_volume_A3": 12.9}, "guest_to_neighbours_A": {"Si": [2.51, 2.51, 2.55, 2.55, 2.57, 2.57], "Ni": [2.69, 2.83, 2.84, 2.96, 2.96]}, "guest_Voronoi_volume_A3": 14.4, "largest_move_of_the_host_A": 0.17, "guest_Bader_charge_e": 1.32, "guest_Hirshfeld_moment_muB": 0.0, "segregation_energy_eV": -1.51}, "PBEsol": {"guest_Hirshfeld_moment_muB": 0.0}, "RPBE": {"guest_Hirshfeld_moment_muB": 0.0}}, {"form": "in place of Ni, 0.8 Å from the plane", "such_places_per_nm2": 5.25, "r²SCAN": {"site_without_the_guest": {"neighbours": "5 Si at a mean 2.33 Å and 5 Ni at a mean 2.75 Å", "Voronoi_volume_A3": 12.7}, "guest_off_that_site_A": 0.81, "guest_to_neighbours_A": {"Si": [2.46, 2.5, 2.58, 2.62, 2.93, 2.98, 3.02], "Ni": [2.47, 2.58, 2.64, 2.84]}, "guest_Voronoi_volume_A3": 14.4, "largest_move_of_the_host_A": 0.23, "guest_Bader_charge_e": 1.37, "guest_Hirshfeld_moment_muB": 0.0, "segregation_energy_eV": -1.1}}, {"form": "in place of Ni, 1.3 Å from the plane", "such_places_per_nm2": 5.25, "r²SCAN": {"site_without_the_guest": {"neighbours": "5 Si at a mean 2.29 Å and 5 Ni at a mean 2.76 Å", "Voronoi_volume_A3": 11.9}, "guest_off_that_site_A": 0.47, "guest_to_neighbours_A": {"Ni": [2.39, 2.65, 2.7, 2.92], "Si": [2.44, 2.5, 2.5, 2.56, 2.59, 3.03, 3.03]}, "guest_Voronoi_volume_A3": 13.7, "largest_move_of_the_host_A": 0.26, "guest_Bader_charge_e": 1.3, "guest_Hirshfeld_moment_muB": 0.0, "segregation_energy_eV": -0.84}}, {"form": "in place of Ni, 2.5 Å from the plane", "such_places_per_nm2": 5.25, "r²SCAN": {"site_without_the_guest": {"neighbours": "6 Si at a mean 2.33 Å and 4 Ni at a mean 2.73 Å", "Voronoi_volume_A3": 11.6}, "guest_off_that_site_A": 0.4, "guest_to_neighbours_A": {"Si": [2.4, 2.44, 2.48, 2.52, 2.59, 2.62], "Ni": [2.63, 2.67, 2.69, 2.84, 3.07]}, "guest_Voronoi_volume_A3": 13.3, "largest_move_of_the_host_A": 0.36, "guest_Bader_charge_e": 1.27, "guest_Hirshfeld_moment_muB": 0.0, "segregation_energy_eV": -0.43}}, {"form": "in place of Ni, on the plane", "such_places_per_nm2": 2.63, "r²SCAN": {"site_without_the_guest": {"neighbours": "6 Si at a mean 2.31 Å and 5 Ni at a mean 2.93 Å", "Voronoi_volume_A3": 11.6}, "guest_to_neighbours_A": {"Si": [2.44, 2.44, 2.48, 2.48, 2.53, 2.53], "Ni": [2.6, 2.62, 2.62, 3.15, 3.15]}, "guest_Voronoi_volume_A3": 13.3, "largest_move_of_the_host_A": 0.28, "guest_Bader_charge_e": 1.25, "guest_Hirshfeld_moment_muB": 0.0, "segregation_energy_eV": 0.02}}, {"form": "in place of Ni, 2.8 Å from the plane (the tightest site)", "such_places_per_nm2": 5.25, "r²SCAN": {"site_without_the_guest": {"neighbours": "6 Si at a mean 2.33 Å and 4 Ni at a mean 2.67 Å", "Voronoi_volume_A3": 11.3}, "guest_to_neighbours_A": {"Si": [2.43, 2.44, 2.45, 2.49, 2.52, 2.54], "Ni": [2.56, 2.66, 2.7, 2.75, 3.17]}, "guest_Voronoi_volume_A3": 13.0, "largest_move_of_the_host_A": 0.26, "guest_Hirshfeld_moment_muB": 0.0, "segregation_energy_eV": 0.3}}], "lowest_form": {"segregation_energy_eV": {"r²SCAN": -1.51, "PBEsol": -1.46, "RPBE": -1.31}, "agreement": "The methods agree on the sign. In r²SCAN, PBEsol and RPBE the boundary binds the guest. They span 0.20 eV, or 13% of the largest."}, "cohesion": {"method": "The cell is parted at the weakest cut that was found for the clean boundary (others may be as weak) by 13 Å of vacuum, with a dipole correction, and relaxed. The change in the work of separation is the guest's energy on the faces less that in its lowest form at the boundary (Rice and Wang's measure), so a positive one strengthens it and a negative one embrittles it. This is ideal brittle parting, with no plasticity, and it matters only as far as the guest gathers there. r²SCAN relaxed 4 of the potential's forms on the faces.", "lab_check": "Too few measurements could be compared to pass or fail our changes to cohesion in conducting compounds. r²SCAN had the right sign for 0 of 2 guests that mechanical tests find to strengthen NiAl's boundaries, or for 2 of 2 with the guest left where the cut finds it. No other compound was checked.", "doubts": ["Some of these results are doubtful; see the notes after them."], "with_the_guest_in_its_lowest_form_on_or_just_under_either_face": {"form": "0.5 Å beneath the outermost plane of a face that ends in Ni and Si, though open to the vacuum, with one Ni site left empty 1.6 Å away", "r²SCAN": {"site_without_the_guest": {"neighbours": "5 Si at a mean 2.31 Å and 3 Ni at a mean 2.61 Å"}, "guest_off_that_site_A": 1.56, "guest_to_neighbours_A": {"Ni": [2.49, 2.74, 3.04, 3.09, 3.11], "Si": [2.49, 2.55, 2.67, 2.7, 2.82, 3.03]}, "largest_move_of_the_host_A": 1.41, "guest_Bader_charge_e": 1.33, "guest_Hirshfeld_moment_muB": 0.0, "change_in_work_function_eV": -0.08, "segregation_energy_eV": -1.83}, "PBEsol": {"guest_Hirshfeld_moment_muB": 0.0}, "RPBE": {"guest_Hirshfeld_moment_muB": 0.0}, "change_in_work_of_separation_eV_per_guest": {"r²SCAN": -0.32, "PBEsol": -0.25, "RPBE": -0.23}, "at_this_coverage": {"r²SCAN": {"J_m2": -0.04, "percent_of_the_clean_work": -1.5}}, "agreement": "The methods agree on the sign. In r²SCAN, PBEsol and RPBE it lowers the work of separation of the boundary. They span 0.09 eV, or 28% of the largest."}, "with_the_guest_left_where_that_cut_finds_it": {"form": "in place of Ni, 0.2 Å beyond the outermost plane of a face that ends in Ni", "r²SCAN": {"site_without_the_guest": {"neighbours": "3 Si at a mean 2.22 Å and 4 Ni at a mean 2.64 Å"}, "guest_off_that_site_A": 0.56, "guest_to_neighbours_A": {"Si": [2.44, 2.49, 2.55], "Ni": [2.48, 2.72, 2.93]}, "largest_move_of_the_host_A": 0.15, "guest_Bader_charge_e": 1.22, "guest_Hirshfeld_moment_muB": 0.49, "change_in_work_function_eV": -0.33, "segregation_energy_eV": -1.1}, "PBEsol": {"guest_Hirshfeld_moment_muB": 0.0}, "RPBE": {"guest_Hirshfeld_moment_muB": 0.0}, "change_in_work_of_separation_eV_per_guest": {"r²SCAN": 0.41, "PBEsol": 0.4, "RPBE": 0.52}, "at_this_coverage": {"r²SCAN": {"J_m2": 0.06, "percent_of_the_clean_work": 1.9}}, "agreement": "The methods agree on the sign. In r²SCAN, PBEsol and RPBE it raises the work of this parting, which isn't the easiest. They span 0.12 eV, or 23% of the largest."}, "notes_on_the_results": {"doubts": ["A form that counts on the faces moves three or more of the host's atoms by over 0.6 Å in this narrow cell, so its energy may depend on the coverage. "]}}, "structure": {"about": "The lowest form at the boundary, relaxed in r²SCAN, in Å, from the guest outwards. The boundary is normal to z.", "cell": [[10.385, 6.233, 0.0], [-7.94, 6.233, 0.0], [0.0, 0.0, 25.423]], "atoms": "Ti 0.00 0.00 0.00; Si -1.62 0.84 1.73; Si -1.62 0.84 -1.73; Si 2.25 0.17 -1.18; Si 2.25 0.17 1.18; Si -0.08 -2.24 1.26; Si -0.08 -2.24 -1.26; Ni -1.22 2.40 0.00; Ni 0.67 1.12 -2.52; Ni 0.67 1.12 2.52; Ni -2.26 -1.39 -1.31; Ni -2.26 -1.39 1.31; Si 0.54 3.06 1.31; Si 0.54 3.06 -1.31; Ni 1.55 -1.38 -2.66; Ni 1.55 -1.39 2.67; Ni 2.81 2.34 -1.57; Ni 2.81 2.34 1.57; Ni 0.73 -3.99 0.00; Si 2.39 -3.14 -1.31; Si -4.00 0.14 1.13; Si -4.00 0.14 -1.13; Si 2.39 -3.14 1.31; Si 0.20 -0.41 -4.24; Si 0.20 -0.41 4.24; Si -2.23 -1.04 3.53; Si -2.23 -1.04 -3.53; Ni 3.87 -1.43 1.31; Ni 3.87 -1.43 -1.31; Ni -3.35 2.34 1.57; Ni -3.35 2.34 -1.57; Ni -1.53 1.13 -4.04; Ni -1.53 1.13 4.04; Ni -1.51 -3.96 -1.58; Ni -1.51 -3.96 1.58; Ni -0.53 -2.58 -3.68; Ni -0.52 -2.58 3.68; Si -1.88 4.14 -1.31; Si -1.88 4.15 1.31; Si -0.09 2.84 -3.90; Si -0.09 2.84 3.90; Si 2.38 1.90 -3.84; Si 2.38 1.90 3.84; Si 4.56 0.80 -1.66; Si 4.56 0.80 1.66; Si -3.70 -3.12 -1.34; Si -3.70 -3.12 1.34; Si 3.86 -1.06 -3.51; Si 3.86 -1.06 3.51; Ni 1.99 4.77 1.31; Ni 1.99 4.77 -1.31; Si 1.72 -3.33 -3.87; Si 1.72 -3.34 3.87; Ni -4.48 -1.39 2.76; Ni -4.48 -1.39 -2.76; Ni 5.00 2.37 0.00; Ni -0.22 4.81 2.77; Ni -0.22 4.81 -2.77; Ni 2.46 -0.11 -4.98; Ni 2.46 -0.11 4.98; Si -3.76 1.89 3.83; Si -3.76 1.89 -3.83; Ni -2.36 3.67 3.68; Ni -2.36 3.67 -3.68; Ni 5.94 -0.16 0.00; Si -1.91 -4.36 -3.83; Si -1.91 -4.36 3.84; Ni -5.48 1.12 -2.49; Ni -5.48 1.12 2.49; Ni -3.66 -0.11 -5.01; Ni -3.65 -0.11 5.01; Ni 4.61 1.12 -4.01; Ni 4.61 1.11 4.01; Ni -6.29 -0.20 0.00; Si -0.41 -2.30 -5.96; Si -0.41 -2.30 5.97; Ni 3.77 3.67 -3.68; Ni 3.77 3.67 3.68; Ni -2.66 -2.61 -5.26; Ni -2.66 -2.61 5.26; Ni 0.32 -5.11 -4.00; Ni 0.32 -5.11 4.00; Ni 0.33 -0.13 -6.54; Ni 0.33 -0.13 6.54; Si 2.05 5.18 3.51; Si 2.05 5.18 -3.51; Ni 1.62 3.63 -5.26; Ni 1.62 3.63 5.26; Si -6.15 -2.10 -1.31; Si -6.15 -2.10 1.31; Si -1.93 0.64 -6.33; Si -1.93 0.64 6.33; Ni -0.53 2.40 -6.19; Ni -0.53 2.40 6.19; Si -4.37 -3.36 -3.90; Si -4.37 -3.37 3.90; Ni 3.44 -2.61 -5.25; Ni 3.44 -2.61 5.25; Si 1.72 1.64 -6.40; Si 1.72 1.64 6.40; Si 2.04 -1.66 -6.75; Si 2.04 -1.66 6.75; Si -5.90 -0.40 -4.25; Si -5.90 -0.41 4.25; Ni 6.75 1.12 -2.50; Ni 6.75 1.11 2.50; Ni 1.30 -3.82 -6.16; Ni 1.30 -3.82 6.16; Si -2.24 3.93 5.96; Si -2.24 3.93 -5.96; Si 4.18 0.63 -6.32; Si 4.18 0.63 6.32; Si 6.33 -0.42 -4.25; Si 6.33 -0.42 4.25; Ni -1.81 -1.36 -7.47; Ni -1.81 -1.36 7.48; Si -7.70 0.74 1.67; Si -7.70 0.74 -1.67; Si -4.39 1.64 -6.41; Si -4.39 1.64 6.41; Si -4.07 -1.66 -6.76; Si -4.07 -1.66 6.76; Si 3.87 3.93 -5.96; Si 3.88 3.93 5.96; Si 0.20 4.57 -6.76; Si 0.20 4.57 6.77; Si 8.21 0.09 -1.14; Si 8.21 0.09 1.14; Si -2.55 -4.60 -6.40; Si -2.55 -4.61 6.40; Ni -2.66 2.38 -7.73; Ni -2.66 2.38 7.73; Ni -0.83 -3.85 -7.72; Ni 5.58 2.40 -6.18; Ni -0.83 -3.85 7.72; Ni 5.58 2.40 6.18; Ni 4.30 -1.36 -7.47; Ni 4.30 -1.36 7.47; Ni -5.78 -0.13 -6.54; Ni -5.78 -0.13 6.54; Ni 3.45 2.38 7.72; Ni 3.45 2.38 -7.72; Si -0.09 -0.60 -8.82; Si -0.09 -0.60 8.82; Ni 1.32 1.15 8.71; Ni 1.32 1.15 -8.71; Si -0.40 2.67 -8.47; Si -0.40 2.67 8.47; Ni 6.44 -0.13 -6.54; Ni 6.44 -0.13 6.54; Ni 2.47 4.88 -7.47; Ni 2.47 4.88 7.47; Si -2.56 0.38 -8.91; Si -2.56 0.38 8.91; Si 1.43 -3.56 -8.46; Si 1.43 -3.56 8.46; Ni 2.16 -1.40 -9.04; Ni 2.16 -1.40 9.04; Si 3.55 0.39 -8.90; Si 3.55 0.39 8.90; Si -2.24 -2.92 -9.21; Si -2.24 -2.92 9.21; Ni 8.58 -0.12 -5.01; Ni 8.58 -0.12 5.01; Ni -3.95 -1.40 -9.04; Ni -3.95 -1.40 9.05; Si 2.04 3.31 -9.21; Si 2.04 3.31 9.21; Ni -4.79 1.15 -8.71; Ni -4.79 1.15 8.71; Si -8.03 0.64 6.32; Si -8.03 0.64 -6.32; Ni 0.33 4.83 -9.05; Ni 0.33 4.83 9.05; Ni 0.04 -2.57 -9.95; Ni 0.04 -2.57 9.96; Ni -0.82 1.15 -10.23; Ni -0.82 1.15 10.23; Si 3.87 -2.92 -9.21; Si 3.87 -2.92 9.21; Si 5.70 2.67 -8.47; Si 5.70 2.67 8.47; Si -0.73 -5.85 -8.90; Si -0.73 -5.85 8.90; Si 6.01 -0.60 -8.83; Si 6.01 -0.60 8.83; Ni -1.80 3.66 -9.96; Ni -1.80 3.66 9.96; Si -6.20 -0.60 8.82; Si -6.20 -0.60 -8.82; Si 1.40 1.49 11.06; Si 1.40 1.49 -11.06; Si -0.75 -0.83 -11.38; Si -0.75 -0.83 11.38; Ni 4.31 3.66 -9.96; Ni 4.31 3.66 9.96; Ni 7.42 1.15 8.71; Ni 7.42 1.15 -8.71; Ni -2.97 -0.05 -11.16; Ni -2.97 -0.05 11.16; Ni 5.29 1.15 -10.23; Ni 5.29 1.15 10.23; Ni 3.13 -0.05 -11.16; Ni 3.13 -0.05 11.16; Si 1.69 -1.85 -11.41; Si 1.69 -1.85 11.41; Ni -2.20 -2.54 -11.41; Ni -2.20 -2.54 11.41; Si -2.30 2.15 -11.58; Si -2.30 2.15 11.58; Si -4.71 1.49 11.06; Si -4.71 1.49 -11.06; Ni 2.08 3.69 -11.41; Ni 2.08 3.69 11.41; Si -0.14 4.38 -11.41; Si -0.14 4.38 11.41; Si -0.47 -4.09 -11.58; Si -0.47 -4.09 11.58; Ni 3.91 -2.54 -11.41; Ni 3.91 -2.54 11.41; Si -2.88 -4.75 11.06; Si -2.88 -4.75 -11.06; Si -4.41 -1.85 -11.41; Si -4.41 -1.85 11.41; Si 3.81 2.15 -11.58; Si 3.81 2.15 11.58; Ni -6.93 1.15 -10.23; Ni -6.93 1.15 10.23; Si 5.36 -0.83 -11.38; Si 5.36 -0.83 11.38; Ni 0.94 -0.08 -12.71; Ni 0.00 2.45 -12.71; Si -6.86 -0.83 -11.38; Si -6.86 -0.83 11.38; Ni 1.83 -3.78 -12.71; Ni -5.17 -0.08 -12.71; Ni -4.27 -3.78 -12.71; Ni -9.08 -0.05 -11.16; Ni -9.08 -0.05 11.16; Ni 7.05 -0.08 -12.71"}, "run_times": ["relaxations with the learned potential PET-MAD, which propose the guest's sites, 3 runs (96 to 240 atoms): 143 to 377 s each on 16 vCPUs (AMD EPYC).", "r²SCAN relaxation, 2 runs (96 atoms): 98 to 157 s each on 8 vCPUs (AMD EPYC).", "r²SCAN single point, with a search for lower electronic states, in the DFT code, 2 runs (96 atoms): 336 to 769 s each on 8 vCPUs (AMD EPYC).", "PBEsol stresses of the perfect crystal, for its lattice, in the DFT code (8 atoms): 54 s on 16 vCPUs (AMD EPYC).", "PBEsol single point, with a search for lower electronic states, in the DFT code, 2 runs (96 atoms): 165 to 267 s each on 8 vCPUs (AMD EPYC).", "RPBE stresses of the perfect crystal, for its lattice, in the DFT code (8 atoms): 49 s on 16 vCPUs (AMD EPYC).", "RPBE single point, with a search for lower electronic states, in the DFT code, 2 runs (96 atoms): 156 to 266 s each on 8 vCPUs (AMD EPYC).", "r²SCAN relaxation, 2 runs (240 atoms): 13 to 20 s each on one H200.", "r²SCAN relaxation, 7 runs (240 atoms): 220 to 615 s each on 16 vCPUs (AMD EPYC, AMD EPYC 9755, Intel Xeon, Intel Xeon 6975P-C, Intel Xeon Platinum 8488C).", "r²SCAN single point, with a search for lower electronic states, in the DFT code, 9 runs (240 atoms): 59 to 171 s each on one H100.", "PBEsol single point, with a search for lower electronic states, in the DFT code, 3 runs (240 atoms): 33 to 49 s each on one H100.", "PBEsol single point, with a search for lower electronic states, in the DFT code, 2 runs (240 atoms): 35 to 40 s each on one H200.", "RPBE single point, with a search for lower electronic states, in the DFT code, 3 runs (240 atoms): 33 to 57 s each on one H100.", "RPBE single point, with a search for lower electronic states, in the DFT code, 2 runs (240 atoms): 29 to 43 s each on one H200.", "r²SCAN relaxation, 7 runs (240 atoms): 19 to 32 s each on one H100.", "r²SCAN single point, with a search for lower electronic states, in the DFT code (240 atoms): 107 s on one H200."]}